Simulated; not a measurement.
{"material": "amorphous Si₅₂C₂₃H₁₈B₇ at 1.902 g/cm³", "nominal_atomic_percent": {"B": 7.0, "C": 23.0, "H": 18.0, "Si": 52.0}, "how_its_cells_were_made": "Learned potentials (NEPs) cooled 6 melts of about 114 atoms (starting temperature 3000 to 3500 K) at 6.5 to 31 K/ps, at the stated density. Of several coolings of each, the amorphous one of lowest energy was annealed by the learned potential PET-MAD. The amorphous ones were 2 from NEP89 and 4 from the NEP fitted to PBEsol. VASP, in r²SCAN+rVV10 without spin, then relaxed each glass's atoms at 0 K. Springs hindered gas molecules from forming while it was hot. The density is an input. So fast a quench leaves far more dangling bonds than a real film has, and the composition may really crystallise or unmix.", "cell": "Number 6 of 6. One cell's values scatter about the glass's.", "atoms_in_the_cell": {"B": 8, "C": 26, "H": 20, "Si": 58}, "structure": {"method": "A learned potential's quench, last relaxed in r²SCAN+rVV10 by our DFT code.", "cubic_cell_side_angstrom": 12.137, "positions_angstrom": {"B": [[8.18, 1.39, 0.5], [1.2, 6.21, 9.77], [11.44, 9.96, 2.68], [11.29, 12.02, 8.89], [11.96, 11.85, 10.37], [10.98, 1.84, 0.44], [9.57, 6.9, 5.37], [0.35, 10.11, 11.0]], "C": [[6.85, 0.66, 1.03], [9.62, 8.98, 9.07], [2.48, 11.52, 1.82], [10.93, 9.41, 4.07], [8.96, 11.15, 3.43], [9.64, 1.22, 1.07], [3.87, 2.99, 5.42], [1.48, 1.34, 3.91], [4.23, 10.02, 3.89], [8.96, 10.04, 6.32], [10.02, 7.09, 6.67], [0.28, 11.39, 11.66], [0.64, 4.42, 3.59], [0.32, 1.87, 1.15], [0.85, 7.08, 4.64], [11.77, 11.46, 2.54], [10.62, 1.93, 3.55], [11.27, 12.09, 5.6], [12.08, 6.72, 8.78], [0.28, 8.95, 10.15], [2.22, 8.41, 2.24], [1.45, 10.36, 4.72], [4.3, 2.14, 2.36], [3.43, 0.32, 6.08], [6.13, 0.32, 4.18], [11.9, 9.34, 6.99]], "H": [[6.99, 5.55, 11.08], [2.27, 6.32, 9.19], [10.82, 0.99, 8.72], [10.87, 2.32, 11.48], [11.57, 2.66, 6.04], [1.49, 1.49, 10.87], [2.82, 4.11, 7.85], [10.58, 4.58, 7.74], [4.55, 11.54, 9.21], [7.1, 5.29, 5.38], [2.17, 8.34, 8.08], [8.05, 2.24, 11.79], [10.27, 3.92, 1.58], [2.97, 9.9, 7.06], [11.49, 9.23, 1.71], [8.54, 7.07, 0.79], [7.11, 11.77, 1.34], [5.34, 4.44, 3.51], [6.99, 4.37, 1.73], [10.34, 7.15, 11.08]], "Si": [[11.26, 5.84, 7.32], [5.96, 8.54, 6.67], [7.39, 3.41, 2.8], [0.91, 7.3, 1.36], [8.47, 2.46, 6.23], [0.24, 8.86, 5.15], [0.77, 5.29, 5.48], [6.09, 1.48, 2.63], [3.16, 8.6, 0.49], [4.16, 3.54, 3.67], [7.73, 9.07, 5.2], [9.72, 10.87, 9.26], [11.94, 6.12, 3.21], [1.91, 4.59, 10.91], [1.61, 2.48, 11.99], [9.55, 5.98, 3.67], [2.6, 5.58, 0.81], [5.87, 7.59, 2.5], [7.4, 10.87, 7.03], [0.75, 12.08, 1.2], [0.26, 2.52, 3.04], [5.24, 2.5, 8.83], [4.56, 8.28, 4.58], [0.72, 8.39, 8.33], [2.48, 10.06, 3.15], [1.35, 7.72, 11.25], [3.05, 0.79, 2.92], [7.75, 8.77, 9.24], [2.37, 1.78, 5.49], [9.23, 9.14, 3.34], [8.24, 7.34, 2.23], [5.62, 5.98, 10.66], [2.48, 3.89, 6.41], [2.26, 11.02, 6.39], [10.03, 10.82, 5.02], [3.96, 2.38, 0.45], [2.54, 7.18, 3.74], [5.28, 0.49, 12.05], [2.42, 4.89, 3.02], [10.09, 8.83, 7.22], [7.45, 11.11, 9.42], [10.14, 0.25, 2.61], [9.56, 2.77, 2.26], [4.68, 1.72, 6.65], [5.59, 0.35, 9.76], [6.75, 0.88, 5.9], [4.35, 11.82, 4.48], [10.59, 1.72, 5.43], [10.92, 7.81, 9.88], [4.29, 3.95, 10.65], [6.57, 6.9, 8.46], [3.95, 10.86, 0.77], [8.1, 4.35, 4.79], [5.46, 9.92, 2.42], [0.44, 11.88, 4.22], [12.13, 11.28, 7.16], [7.13, 10.95, 3.73], [4.64, 6.82, 0.58]]}}, "density": {"method": "It's an input.", "g_per_cm3": 1.9}, "pressure": {"method": "The static pressure at that density, in r²SCAN+rVV10 by our DFT code.", "known_error": "It was within 1.5 GPa of VASP's in 19 films. It depends on the quench, and isn't a prediction of a deposited film's stress.", "gpa": -3.6}, "thermal_conductivity": {"method": "Calculated by the harmonic theory of Allen and Feldman, in r²SCAN+rVV10 without spin, by our plane-wave PAW DFT code. That relaxed the cell's atoms again at its volume, to 0.003 eV/Å, and found its force constants by perturbation theory, at 500 eV and the k-point (¼, ¼, ¼). They were interpolated to 4×4×4 wavevectors. The long-ranged forces of the Born charges are left out in this cell, where the filled and empty levels at that k-point, which may be a defect's, lie within 0.5 eV, and the levels there are smeared by 0.05 eV. A mode's diffusivity sums its couplings to the others by the heat flux, and we gave that sum's delta function a Gaussian's standard deviation of 1.4 meV, which is four spacings of the lower half of the modes. The modes have Bose–Einstein statistics, and the structure is frozen at every temperature. Anharmonicity, the long free paths of sound waves, any electrons' heat and a film's interfaces are left out.", "known_error": "It failed its check, and can read far too low. For 17 films of silicon nitride, silicon and carbon at room temperature, it gave a median 0.7 of the measured value, and 0.4 to 1.0 for eight in ten. It told them apart no better than one constant does. Hydrogenated silicon came out at a third of the measured value, and a bulk diamond-like carbon at under a tenth. Three carbon films read 0.8 to 1.5 at room temperature, and 0.4 to 0.9 at 100 K.", "cautions": ["Some of these results are doubtful; see the notes after them."], "at_300_k_w_per_m_k": 0.536, "along_x_y_and_z_at_300_k_w_per_m_k": [0.648, 0.49, 0.47], "by_temperature_w_per_m_k": {"100 K": 0.279, "150 K": 0.389, "200 K": 0.46, "250 K": 0.505, "300 K": 0.536, "400 K": 0.572, "500 K": 0.592, "600 K": 0.603}, "notes_on_the_results": {"cautions": ["In this cell, halving or doubling the Gaussian changes the value at 100 K by 11%."]}}, "run_times": ["r²SCAN+rVV10 relaxation, perturbation theory and Allen–Feldman sums in our DFT code (112 atoms): 1,656 s on 16 vCPUs (AMD EPYC)."]}